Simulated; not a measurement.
{"formula": "Tl2Se", "space_group": "P-3m1", "property": "optical response and colour of a metal", "method": {"name": "r²SCAN+rVV10", "program": "dft", "known_error": "In our tests on 21 metals, its reflectance near 633 nm missed the measured one by 4 percentage points in the median, but by 19 to 28 in copper, TiN and AuAl₂, and in an earlier test by 38 in VN."}, "notes": ["The spectrum is that of independent particles, without local fields or spin–orbit coupling. The free electrons' damping isn't calculated, but taken as 0.1 eV. The transitions between bands are smeared by 0.1 eV, and their lifetimes, which would smooth peaks and dips, are left out.", "A reflectance is a flat surface's at normal incidence, and the colour is that of its mirror reflection in daylight. They and ε are means over polarisations. The film is free-standing and has that mean ε, and the sunlight is AM1.5G. The sphere is far smaller than the wavelength, and a value for a range is a mean over photon energy."], "caution": "Some of these results are doubtful; see the notes after them.", "values": {"unscreened_plasma_energy_of_free_electrons_eV": null, "polarisation_of_plasmon_and_onset": "none, as they are those of the mean ε", "lowest_plasmon_eV": null, "interband_onset_eV": 1.05, "reflectance_percent": {"450 nm": 54, "550 nm": 43, "633 nm": 43, "650 nm": 43}, "permittivity_at_633_nm": {"ε1": 19, "ε2": 11}, "interband_ε2": {"0.5 eV": 0.01, "0.75 eV": 0.42, "1 eV": 0.77, "1.25 eV": 4.2, "1.5 eV": 5.5, "2 eV": 11, "3 eV": 31, "5 eV": 4.4}, "colour_CIELAB": {"L*": 72, "a*": 4, "b*": -9, "C*": 10}, "sunlight_absorbed_by_an_opaque_piece_percent": 57, "daylight_through_a_10_nm_film_percent": 28, "width_of_hyperbolic_range_eV": 0.0, "absorption_of_a_small_sphere_in_water_um2_per_um3": {"400 to 700 nm": 5.7, "700 to 1350 nm": 1.3}, "mean_interband_ε2_from_800_to_2500_nm": 2.2}, "structure": {"cell": {"a": 4.455, "c": 5.495}, "sites": [["Tl", "2d", "1/3", "2/3", 0.2925], ["Se", "1a", 0, 0, 0]], "relaxed_in": "r²SCAN+rVV10", "starting_structure": "a calculated one, made by putting other elements into a structure from the Materials Project or the Crystallography Open Database and relaxing it with the learned potential PET-OMat"}, "ground_state": {"method": "r²SCAN+rVV10", "program": "dft", "energy_above_hull_meV_per_atom": 15, "magnetic_order": "none"}, "notes_on_the_results": {"notes": ["In this method it is a semimetal, whose few free carriers depend on how the Fermi level is smeared. Their plasma energy comes out about 0.6 eV (0.6 across c and 0.7 along c), which is too rough to count as a value, and the plasmon gets none either.", "Up to 8 eV, the mean ε₂ of the transitions between bands has a local peak of 31 at 3.0 eV. It first reaches 1 at 1.05 eV.", "The absorption of a small sphere of it in water has no strong, clear peak between 0.5 and 5 eV, but rises to 115 μm² per μm³ by 5 eV. The sphere's plasmon needs ε₁ near −3.5 and a small ε₂.", "From 6.62 eV to 7.35 eV, ε₁ is negative for one polarisation and positive for another, and that is the widest of several such stretches. But to count as hyperbolic it has to be larger in size than ε₂ in both, and no such range is 0.05 eV wide. Within that stretch it comes nearest at 7.09 eV, where ε is −0.76 + 3.0i across c and 1.1 + 4.2i along c.", "The remaining notes are on the crystal's structure and ground state.", "The crystal's strongest bonds, judged by their lengths, formed layers before its relaxation, and now form a three-dimensional network.", "The crystal lies 15 meV per atom above another structure of this formula, one built by analogy with a form of Tl₂S, in space group P31m."]}, "run_times": {"this_property": ["r²SCAN+rVV10 single point with independent-particle optics (3 atoms, 800 k-points, 48 bands, k·p interpolation between the k-points): 40 s on 4 vCPUs (Intel Xeon)."]}}